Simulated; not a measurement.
{"formula": "Ti3Pd3GeSi2", "space_group": "P-62m", "property": "relaxed structure and formation energy", "method": {"name": "r²SCAN", "program": "dft", "known_error": "On alloys and other crystals with few anions or none in our tests, it missed measured formation enthalpies by 0.05 eV per atom and volumes by 1.5% on average. Its competing phases and elements may have used any of our builds. Put on one zero, their energies agreed within 0.13 meV per atom in nine of ten, but about one magnetic run in fifty ended in another state."}, "notes": ["A learned potential took the relaxation's first steps, and DFT finished it. No distortion of lower symmetry was looked for, except any that an order of spins or orbitals brings, so the crystal may be unstable against one.", "The hull is built from a list of measured and predicted phases of these elements, in the same method. Most of those were relaxed by a learned potential and then loosely by DFT, which in a few left the potential's cell as it was.", "In our tests the cohesive energies of 22 transition metals missed by 0.4 eV per atom on average, and a compound carries its elements' errors in proportion.", "The states at the Fermi level are averaged over about 0.1 eV.", "Our list of phases has no other structure of this formula, so none was compared."], "values": {"formation_energy_eV_per_atom": -0.782, "energy_above_hull_meV_per_atom": 43, "cohesive_energy_eV_per_atom": 5.18, "band_gap_eV": 0.0, "states_at_fermi_level_per_eV_per_atom": 0.53, "unenhanced_sommerfeld_coefficient_mJ_per_K2_per_mol_of_atoms": 1.25, "density_g_per_cm3": 7.24, "volume_Å3_per_atom": 15.08, "magnetic_order": "none", "dimensions_of_bonding": 3, "is_polar": false, "nearest_neighbours_Å": {"Pd–Si": 2.4, "Pd–Ge": 2.54, "Ti–Ge": 2.69}, "neighbours": {"Ti": "1 Ge at 2.69 Å, 4 Si at 2.70 Å, 6 Pd (2 at 2.79 and 4 at 3.02 Å) and 4 Ti at 3.35 Å", "Pd": "2 Si at 2.40 Å, 2 Ge at 2.54 Å, 6 Ti (2 at 2.79 and 4 at 3.02 Å) and 2 Pd at 2.94 Å", "Ge": "6 Pd at 2.54 Å and 3 Ti at 2.69 Å", "Si": "3 Pd at 2.40 Å and 6 Ti at 2.70 Å"}, "shortest_distances_of_other_pairs_Å": {"Si–Si": 3.72, "Ge–Ge": 3.77}, "lowest_mixture_of_other_formulas": [{"formula": "TiPdSi", "space_group": "Pnma", "share_of_atoms": 0.667, "formation_energy_eV_per_atom": -0.869, "structure_is_from": "the Materials Project"}, {"formula": "TiPdGe", "space_group": "Pnma", "share_of_atoms": 0.333, "formation_energy_eV_per_atom": -0.735, "structure_is_from": "the Materials Project"}], "energy_above_that_mixture_meV_per_atom": 43}, "structure": {"cell": {"a": 6.443, "c": 3.775}, "sites": [["Ti", "3f", 0.4178, 0, 0], ["Pd", "3g", 0.7361, 0, 0.5], ["Ge", "1a", 0, 0, 0], ["Si", "2d", "1/3", "2/3", 0.5]], "relaxed_in": "r²SCAN", "before_relaxation": {"source": "a calculated one from the Open Quantum Materials Database", "space_group": "P-62m", "cell": {"a": 6.512, "c": 3.744}, "sites": [["Ti", "3f", 0.4158, 0, 0], ["Pd", "3g", 0.7349, 0, 0.5], ["Ge", "1a", 0, 0, 0], ["Si", "2d", "1/3", "2/3", 0.5]]}}, "notes_on_the_results": {"notes": ["The formation energy is relative to ω-Ti (lower in r²SCAN than its usual form), fcc Pd (ferromagnetic in r²SCAN, unlike the real metal; the moments lower that metal by about 10 meV per Pd atom), diamond Ge and diamond Si.", "No lower state came from starting with parallel or opposed spins."]}, "run_times": {"relaxation_and_ground_state": ["The learned potential PET-MAD, first guess at the structure, which DFT may not use (9 atoms): 15 s on 4 vCPUs (AMD EPYC).", "r²SCAN single point, 8 runs: from 11 s (9 atoms, 360 k-points, light settings) to 43 s (18 atoms, 180 k-points, spin-polarised, light settings) on 4 vCPUs (AMD EPYC), summing to 3.5 min.", "r²SCAN single point, 3 runs (18 atoms, 180 k-points, spin-polarised, light settings): 20 to 30 s each on 16 vCPUs (AMD EPYC), summing to 75 s.", "r²SCAN relaxation (9 atoms, 360 k-points, 5 steps): 24 s on 4 vCPUs (AMD EPYC).", "r²SCAN single point with band energies (9 atoms, 396 k-points, bands at 144 k-points): 31 s on 4 vCPUs (AMD EPYC).", "Together these used 39 vCPU-minutes."]}}